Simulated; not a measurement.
{"formula": "SrCuZnGe2", "space_group": "I-4m2", "property": "Bader charges", "method": {"name": "r²SCAN, with Bader's analysis of the density", "program": "our DFT code", "known_error": "In our tests on over 100 crystals, our DFT code's and VASP's mean charges of an element differed by 0.01 e in the median, and by about 0.3 e at most, in perchlorates, where our DFT code's match a calculation with all the electrons."}, "notes": ["A Bader charge is not an oxidation state: in a salt it's usually smaller, and in an alloy it also counts how the atoms share the space.", "Our own script averages the atoms' charges, and gives any maximum of the density on a bond between two like atoms of a non-metal or metalloid to those atoms.", "Electrons between the atoms, as in an electride, count as an atom's unless the density has a maximum there."], "structure": {"cell": {"a": 4.257, "c": 10.572}, "sites": [["Sr", "2a", 0, 0, 0], ["Cu", "2c", 0, 0.5, 0.25], ["Zn", "2d", 0, 0.5, 0.75], ["Ge", "4e", 0, 0, 0.3796]], "relaxed_in": "r²SCAN", "starting_structure": "a calculated one from the Alexandria database"}, "values": {"mean_charges_e": {"Sr": 1.37, "Cu": -0.12, "Zn": 0.17, "Ge": -0.71}, "mean_basin_volumes_Å3": {"Sr": 18.2, "Cu": 16.1, "Zn": 15.7, "Ge": 22.9}}, "ground_state": {"method": "r²SCAN", "program": "our DFT code", "energy_above_hull_meV_per_atom": 0, "magnetic_order": "none"}, "run_times": {"this_property": ["Our DFT code, r²SCAN single point with Bader charges (5 atoms, 864 k-points): 20 s on 4 vCPUs (AMD EPYC)."]}}